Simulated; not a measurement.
{"formula": "Y3BiO7", "space_group": "Cmcm", "property": "effective masses", "method": {"name": "r²SCAN without spin–orbit coupling or phonons, as the bare bands' conductivity masses, averaged over each edge's carriers at 300 K", "program": "The DFT code and BoltzTraP2 26.3.1", "known_error": "In our tests against HSE06 with spin–orbit coupling, r²SCAN's mean masses were 8% off for the electrons of 12 semiconductors and 13% off for the holes of nine, which were mostly too light."}, "notes": ["A carrier's mass is the harmonic mean over directions.", "The distance to the next band is the least at one k-point, among the states within 0.1 eV of the edge.", "Spin–orbit coupling on its heavy atoms can change the masses markedly.", "Coordinates of k are in the reciprocal axes of the conventional cell.", "The remaining notes are on the crystal's structure and ground state.", "The gap in r²SCAN is typically 20 to 30% too narrow, by our tests."], "caution": "The crystal's structure or ground state is in some doubt; see the notes after the results.", "values": {"electron_mass_mₑ": 0.73, "electron_masses_by_direction_mₑ": {"along a": 0.69, "along b": 0.71, "along c": 0.8}, "electron_density_of_states_mass_mₑ": 0.69, "effective_density_of_conduction_states_at_300_K_per_cm3": 1.4e+19, "conduction_bottom_at": "Γ", "distance_to_the_next_conduction_band_eV": 0.91, "hole_mass_mₑ": 1.8, "hole_masses_by_direction_mₑ": {"along a": 0.87, "along b": 3.6, "along c": 4.1}, "hole_density_of_states_mass_mₑ": 2.2, "effective_density_of_valence_states_at_300_K_per_cm3": 8e+19, "valence_top_at": "zone-boundary point k = (0, 1, 0)", "distance_to_the_next_valence_band_eV": 0.05}, "structure": {"cell": {"a": 7.518, "b": 10.638, "c": 7.605}, "sites": [["Y", "4a", 0, 0, 0], ["Y", "8g", 0.2339, 0.2644, 0.25], ["Bi", "4b", 0, 0.5, 0], ["O", "4c", 0, 0.1372, 0.25], ["O", "4c", 0, 0.4169, 0.25], ["O", "4c", 0, 0.8689, 0.25], ["O", "16h", 0.2073, 0.3736, 0.53]], "relaxed_in": "r²SCAN", "starting_structure": "a calculated one from the Alexandria database"}, "ground_state": {"method": "r²SCAN", "program": "dft", "energy_above_hull_meV_per_atom": 11, "magnetic_order": "none"}, "notes_on_the_results": {"notes": ["The remaining notes are on the crystal's structure and ground state.", "The crystal lies 11 meV per atom above another structure of this formula, one built by analogy with a form of Tb₃SbO₇, in space group P-1."]}, "run_times": {"this_property": ["r²SCAN single point with band energies, 5 runs (22 atoms, 36 k-points): from 12 s (bands at 42 k-points) to 22 s (bands at 320 k-points) on 16 vCPUs (AMD EPYC), summing to 89 s.", "BoltzTraP2, band interpolation and Boltzmann transport (22 atoms, 5 bands, 468 irreducible k-points): 5 s on 4 vCPUs (AMD EPYC).", "Together these used 24 vCPU-minutes."]}}